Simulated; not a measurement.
{"formula": "Sc3Ga5O12", "space_group": "Ia-3d", "property": "point defect", "of": {"defect": "interstitial Sc"}, "method": {"name": "r²SCAN supercell at one k-point, searched from several starting structures in PBEsol, corrected for its size, and set against HSE06's band edges", "program": "VASP 6.6.1, with our DFT code for the band edges and the permittivity, and pydefect 0.10.1 for the correction"}, "notes": ["Each charge's spin was chosen at a k-point that splits degenerate levels, and in PBEsol unless another came close there, so a higher one may be the true one. Only its likeliest places were calculated, so a lower one may have been missed. Only the nearest neighbours are listed, so longer bonds may be left out.", "The remaining notes are on the crystal's structure and ground state.", "The gap in r²SCAN is typically 20 to 30% too narrow, by our tests."], "caution": "Some of these results are doubtful; see the notes after them.", "values": {"stable_charges": null, "transition_levels": null, "formation_energy_with_fermi_level_at_valence_band_top_eV": null, "formation_energy_with_fermi_level_in_mid_gap_eV": null}, "structure": {"cell": {"a": 11.95}, "sites": [["Sc", "24c", 0.125, 0, 0.25], ["Ga", "16a", 0, 0, 0], ["Ga", "24d", 0.375, 0, 0.25], ["O", "96h", 0.0242, 0.0596, 0.6519]], "relaxed_in": "r²SCAN", "starting_structure": "a calculated one from the Alexandria database"}, "ground_state": {"method": "r²SCAN", "program": "our DFT code", "energy_above_hull_meV_per_atom": 51, "magnetic_order": "none"}, "notes_on_the_results": {"notes": ["Charges from +4 to −3 were calculated, in a supercell of 80 atoms whose images lie 10.3 Å apart. There, at one mean-value k-point, away from Γ, VASP relaxed 21 defect structures with PBEsol, and then, with r²SCAN, the best at each charge that the defect held. A relaxation stops, often at its first step in the second functional, once it is predicted to gain under 4 meV more in the first or 8 meV in the second, and that gain is counted. One that runs out of steps may have up to 50 meV left. The size correction (after Kumagai and Oba) uses a static permittivity of 21.", "The band edges are HSE06's, by our DFT code, 5.4 eV apart. Aligned by the mean electrostatic potential, HSE06's valence-band top lies 0.73 eV below r²SCAN's, and its conduction-band bottom 0.48 eV above r²SCAN's, whose gap is 4.23 eV with the supercell's settings. Unless it is said below, a deep level stays put while those edges move, so its depth changes by that edge's shift.", "The defect's levels aren't settled, since at a charge of −3 the whole cell rearranged. Started from the same rearrangement, the perfect supercell gains nothing that matters in PBEsol, so the rearrangement is the defect's own, and reaches too far for this cell.", "The study goes on without counting those runs of the defect, so none of the numbers below is settled. As the Fermi level rises through the gap, the defect's charge goes from +4 to +3, then +1, then −1. (+4/+3) lies 0.71 eV above the valence-band top and 4.73 eV below the conduction-band bottom. (+3/+1) lies 4.09 eV above the valence-band top and 1.35 eV below the conduction-band bottom. It takes more than one electron at once, but there the charge +2 lies 0.00 eV higher with its electron self-trapped (and its self-interaction taken out), so near that a negative U isn't shown. (+1/−1) lies 4.51 eV above the valence-band top and 0.93 eV below the conduction-band bottom. It takes more than one electron at once (negative U), and there the charge 0 lies 0.47 eV higher.", "At a charge of +3, it has 6 O at 1.95 to 2.26 Å, and one Ga atom has moved 1.2 Å away from it. At a charge of +4, with one unpaired electron and 81% of the atoms' spin on two O, it has 6 O at 1.96 to 2.29 Å, and one Ga atom has moved 1.1 Å away from it. At a charge of +1, it has 6 O at 1.96 to 2.21 Å, and one Ga atom has moved 1.2 Å away from it. At a charge of −1, it has 6 O at 1.98 to 2.15 Å, and 2 Ga atoms have moved 1.2 Å away from it.", "Formation energy, not settled: 3.16 eV with the Fermi level in mid-gap (−5.73 eV at the valence-band top and 6.76 eV at the conduction-band bottom), under the conditions of growth that favour the defect most, with a chemical potential, counted from the element at 0 K, of −4.61 eV for Sc, in equilibrium with solid Ga₂O₃ from the Materials Project, solid ScGaO₃ from the Materials Project and solid GaO from our own calculations. Under the conditions that favour it least, it costs 3.39 eV more. Where the energy is below zero, the defect would form until it had moved the Fermi level. These energies put the crystal 51 meV per atom above its competing phases of other formulas, so it is taken as level with them, which narrows the chemical potentials' range or fixes them.", "At a charge of −1 the defect can capture a hole from the valence-band top, which frees 4.05 eV. Its luminescence isn't settled, since its levels aren't, so these numbers are only for information. The atoms then move, by 7.8 amu^½ Å in mass-weighted distance, and give 1.00 eV to phonons, so the emission peaks at 3.04 eV. Of that relaxation, 0.31 eV is the correction for the cell's size, mostly for the ions' polarisation beyond it. The motion and its forces are only those within the cell. By the forces that set off that motion, the phonons' mean energy is 47 meV, and so the Huang–Rhys factor is 21. That makes the band 0.51 eV wide at half its height in the cold, and 0.60 eV at 300 K. The two states' parabolas cross 2.3 eV up, which is the classical barrier to capture without light. Any error in HSE06's gap passes into these energies. This capture is at the level (0/−1), 4.05 eV above the valence-band top and 1.40 eV below the conduction-band bottom. That isn't among the levels above, since the state at a charge of 0 misses being stable by 0.47 eV where it comes nearest. In that state, with one unpaired electron, it has 6 O at 1.96 to 2.26 Å, and one Ga atom has moved 1.1 Å away from it.", "At a charge of −3 at least one starting structure didn't settle, or rearranged the whole cell, and is left out. Where Sc has a partly filled d or f shell, its levels are less sure, since r²SCAN misplaces such a shell.", "These further numbers aren't settled. Another state at a charge of −3 isn't counted, since the whole cell rearranged. If it is counted, then by r²SCAN's own states, at +4, +3, +2, +1, 0, −1, −2 and −3, without the trapped one, (−1/−3) lies 0.57 eV below the conduction-band bottom."], "on_the_method": {"known_error": "This sort of defect wasn't checked systematically, but donors' levels deeper than 0.1 eV were 0.4 eV from measured ones on average, and anion vacancies' 0.6 eV; formation energies were 0.5 eV off for Schottky and Frenkel pairs, nearly all in halides, and a like calculation of neutral oxygen vacancies was 0.8 eV off."}}, "run_times": {"this_property": ["Our DFT code, r²SCAN single point (80 atoms, 3×3×3 k-mesh): 19 s on 4 vCPUs (Intel Xeon 6975P-C).", "Our DFT code, HSE06 single point (80 atoms, 2×2×2 k-mesh): 4.2 min on 16 vCPUs (Intel Xeon).", "Our DFT code, r²SCAN single point with band energies (80 atoms, 3×3×3 k-mesh, bands at 4 k-points): 25 s on 4 vCPUs (Intel Xeon 6975P-C).", "Our DFT code, r²SCAN DFPT Γ-point phonons, permittivity and Born charges with their ground state (80 atoms, 3×3×3 k-mesh, further k-points of its own for the field's response): 11 s on one H100 GPU.", "pydefect, finite-size charge corrections, 37 runs: 1 to 3 s each on 4 vCPUs, summing to 84 s.", "Its runs, timed or not, include those on the perfect crystal, and any on an element, but not those behind its hull of competing phases."]}}